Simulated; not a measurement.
{"formula": "BaGa", "space_group": "P-1", "property": "relaxed structure and formation energy", "method": {"name": "r²SCAN", "program": "dft", "known_error": "On alloys and other crystals with few anions or none in our tests, it missed measured formation enthalpies by 0.05 eV per atom and volumes by 1.5% on average. Its competing phases and elements may have used any of our builds. Put on one zero, their energies agreed within 0.13 meV per atom in nine of ten, but about one magnetic run in fifty ended in another state."}, "notes": ["A learned potential took the relaxation's first steps, and DFT finished it. No distortion of lower symmetry was looked for, except any that an order of spins or orbitals brings, so the crystal may be unstable against one.", "The hull is built from a list of measured and predicted phases of these elements, in the same method. Most of those were relaxed by a learned potential and then loosely by DFT, which in a few left the potential's cell as it was.", "The states at the Fermi level are averaged over about 0.1 eV.", "A label such as Ba1 counts that element's sites, in the structure's order.", "The formation energy is relative to bcc Ba and α-Ga."], "values": {"formation_energy_eV_per_atom": -0.483, "energy_above_hull_meV_per_atom": 4, "cohesive_energy_eV_per_atom": 2.92, "band_gap_eV": 0.0, "states_at_fermi_level_per_eV_per_atom": 0.56, "unenhanced_sommerfeld_coefficient_mJ_per_K2_per_mol_of_atoms": 1.31, "density_g_per_cm3": 5.14, "volume_Å3_per_atom": 33.47, "magnetic_order": "none", "dimensions_of_bonding": 3, "is_polar": false, "nearest_neighbours_Å": {"Ga–Ga": 2.59, "Ba–Ga": 3.39}, "neighbours": {"Ba1": "8 Ga at 3.45 to 3.97 Å and 6 Ba at 3.75 to 4.28 Å", "Ba2": "7 Ga at 3.39 to 3.93 Å and 6 Ba at 3.75 to 4.20 Å", "Ga1": "2 Ga at 2.59 Å (70° apart) and 8 Ba at 3.39 to 3.97 Å", "Ga2": "3 Ga (2 at 2.59 and 1 at 2.96 Å, the nearest two 110° apart) and 7 Ba at 3.45 to 3.79 Å"}, "lowest_mixture_of_other_formulas": [{"formula": "Ba8Ga7", "space_group": "P2_13", "share_of_atoms": 0.577, "formation_energy_eV_per_atom": -0.468, "structure_is_from": "the Materials Project"}, {"formula": "Ba5Ga6", "space_group": "P6_3/mcm", "share_of_atoms": 0.423, "formation_energy_eV_per_atom": -0.515, "structure_is_from": "the Materials Project"}], "energy_above_that_mixture_meV_per_atom": 4}, "structure": {"cell": {"a": 6.356, "b": 6.671, "c": 7.022, "alpha": 67.1, "beta": 77.78, "gamma": 82.9}, "sites": [["Ba", "2i", 0.168, 0.2959, 0.3476], ["Ba", "2i", 0.2765, 0.847, 0.926], ["Ga", "2i", 0.2937, 0.3914, 0.7971], ["Ga", "2i", 0.3839, 0.7155, 0.444]], "relaxed_in": "r²SCAN", "before_relaxation": {"source": "a guess, made by putting other elements into another crystal's structure, and relaxing or resizing it with learned potentials", "space_group": "P-1", "cell": {"a": 6.334, "b": 6.674, "c": 7.038, "alpha": 67.51, "beta": 77.57, "gamma": 83.37}, "sites": [["Ba", "2i", 0.1723, 0.2906, 0.35], ["Ba", "2i", 0.2744, 0.8455, 0.9318], ["Ga", "2i", 0.3002, 0.3936, 0.796], ["Ga", "2i", 0.3759, 0.7152, 0.4437]]}}, "notes_on_the_results": {"notes": ["Another structure of this formula, one from Alexandria in space group C2/m, lies 2 meV per atom above the crystal, which counts as a tie, and its volume is about 18% larger.", "The relaxed crystal is itself among the listed phases, one built by analogy with a form of EuGa.", "No lower state came from starting with parallel or opposed spins."]}, "run_times": {"relaxation_and_ground_state": ["The learned potential PET-MAD, first guess at the structure, which DFT may not use (8 atoms): 20 s on 4 vCPUs (AMD EPYC).", "r²SCAN single point, 2 runs (8 atoms): 24 s (140 k-points, light settings) and 28 s (36 k-points, spin-polarised) on 4 vCPUs (Intel Xeon).", "r²SCAN single point, 9 runs: from 10 s to 35 s (both of those: 8 atoms, 140 k-points, spin-polarised, light settings) on 16 vCPUs, summing to 3.0 min.", "r²SCAN relaxation (8 atoms, 150 k-points, 5 steps): 27 s on 16 vCPUs (Intel Xeon).", "r²SCAN single point with band energies (8 atoms, 180 k-points, bands at 454 k-points): 20 s on 16 vCPUs (Intel Xeon).", "Together these used 65 vCPU-minutes."]}}